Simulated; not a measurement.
{"formula": "YZr2Zn6", "space_group": "P6/mmm", "property": "Bader charges", "method": {"name": "r²SCAN, with Bader's analysis of the density", "program": "our DFT code", "known_error": "In our tests on over 100 crystals, our DFT code's and VASP's mean charges of an element differed by 0.01 e in the median, and by about 0.3 e at most, in perchlorates, where our DFT code's match a calculation with all the electrons."}, "notes": ["A Bader charge is not an oxidation state: in a salt it's usually smaller, and in an alloy it also counts how the atoms share the space.", "Our own script averages the atoms' charges, and gives any maximum of the density on a bond between two like atoms of a non-metal or metalloid to those atoms.", "Electrons between the atoms, as in an electride, count as an atom's unless the density has a maximum there."], "structure": {"cell": {"a": 7.497, "c": 3.3}, "sites": [["Y", "1a", 0, 0, 0], ["Zr", "2c", "1/3", "2/3", 0], ["Zn", "6k", 0.338, 0, 0.5]], "relaxed_in": "r²SCAN", "starting_structure": "a calculated one from the Alexandria database"}, "values": {"mean_charges_e": {"Y": 1.58, "Zr": 1.38, "Zn": -0.72}, "mean_basin_volumes_Å3": {"Y": 15.4, "Zr": 16.4, "Zn": 18.7}}, "ground_state": {"method": "r²SCAN", "program": "our DFT code", "energy_above_hull_meV_per_atom": 39, "magnetic_order": "none"}, "run_times": {"this_property": ["Our DFT code, r²SCAN single point with Bader charges (9 atoms, 735 k-points): 21 s on 4 vCPUs (AMD EPYC)."]}}